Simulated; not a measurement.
{"formula": "Sr2PdHfO6", "space_group": "P2_1/c", "property": "electric field gradients and quadrupole couplings", "method": {"name": "r²SCAN", "program": "dft", "known_error": "In our tests on 74 crystals, 83 quadrupole couplings of various elements lay typically 10% from the measured ones, and within 25% four times in five, though small ones can be far off."}, "notes": ["The gradients are for atoms at rest. Vzz is the tensor's principal value of largest size. A coupling is the size of eQVzz/h, for the isotope's tabulated quadrupole moment Q (Stone, IAEA, INDC(NDS)-0833, 2021). A site's number counts its element's sites in the structure's order.", "Spin–orbit coupling is left out, which can move the gradients at and beside Hf. In our tests it moved some heavy elements' by next to nothing, and Bi's in Bi₂Se₃ by over half.", "The remaining notes are on the crystal's structure and ground state.", "In our tests on compounds of Rh, Ir, Pd, Pt or Au with oxygen or a halogen, the gap in r²SCAN was typically 30 to 50% narrower than HSE06's, which may itself be too wide."], "values": {"sites": {"Sr": {"Vzz_1e21_V_per_m2": -3.73, "asymmetry": 0.66, "isotope": "87Sr", "quadrupole_coupling_size_MHz": 27.5, "highest_NQR_line_MHz": 4.42}, "Pd": {"Vzz_1e21_V_per_m2": null}, "Hf": {"Vzz_1e21_V_per_m2": 1.38, "asymmetry": 0.68, "isotope": "177Hf", "quadrupole_coupling_size_MHz": 112, "highest_NQR_line_MHz": 22.9}, "O1": {"Vzz_1e21_V_per_m2": 11.2, "asymmetry": 0.08, "Vzz_axis": "towards a neighbouring Pd", "isotope": "17O", "quadrupole_coupling_size_MHz": 6.93, "highest_NQR_line_MHz": 2.08}, "O2": {"Vzz_1e21_V_per_m2": 11.2, "asymmetry": 0.08, "Vzz_axis": "towards a neighbouring Pd", "isotope": "17O", "quadrupole_coupling_size_MHz": 6.94, "highest_NQR_line_MHz": 2.08}, "O3": {"Vzz_1e21_V_per_m2": 11.2, "asymmetry": 0.08, "Vzz_axis": "towards a neighbouring Pd", "isotope": "17O", "quadrupole_coupling_size_MHz": 6.95, "highest_NQR_line_MHz": 2.08}}}, "structure": {"cell": {"a": 5.676, "b": 5.649, "c": 9.799, "beta": 125.29}, "sites": [["Sr", "4e", 0.2455, 0.0182, 0.749], ["Pd", "2a", 0, 0, 0], ["Hf", "2d", 0.5, 0, 0.5], ["O", "4e", 0.1927, 0.2285, 0.4714], ["O", "4e", 0.2412, 0.7218, 0.4706], ["O", "4e", 0.3019, 0.0061, 0.2463]], "relaxed_in": "r²SCAN", "starting_structure": "a guess, made by putting other elements into another crystal's structure, and relaxing or resizing it with learned potentials"}, "ground_state": {"method": "r²SCAN", "program": "dft", "energy_above_hull_meV_per_atom": 0, "magnetic_order": "none"}, "notes_on_the_results": {"notes": ["In 10²¹ V/m², Vzz comes out as −0.22 (asymmetry 0.52) at Pd. That isn't given as a value, since it's what is left of large parts that cancel, on which our codes have disagreed.", "By Löwdin's projections, O1's p orbital along the axis of Vzz holds 1.47 electrons, and the two across it 1.75 each on average; O2's p orbital along the axis of Vzz holds 1.47 electrons, and the two across it 1.74 each on average; O3's p orbital along the axis of Vzz holds 1.47 electrons, and the two across it 1.74 each on average. These counts move charge from anions to cations, so they compare only between sites with like neighbours, and to about 0.03 electron. In our tests such counts followed large changes of a gradient, but not always those of about 10%."]}, "run_times": {"this_property": ["r²SCAN single point with electric field gradients (20 atoms, 150 k-points): 12 s on 16 vCPUs (AMD EPYC).", "r²SCAN single point (20 atoms, 150 k-points): 15 s on 16 vCPUs (AMD EPYC).", "Together these used 7.2 vCPU-minutes."]}}